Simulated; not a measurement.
{"subject": "Diffusion of one Na adatom on Zn(0001)", "series": ["Adatoms on Zn(0001), in which the adatom changes", "Na adatoms on metals' close-packed faces, in which the substrate's metal changes"], "substrate": "The cell has Zn₆₄ and one adatom, in 10.38 × 10.38 Å at 60°, and is 22.8 Å high. It was cut from the hcp crystal (a = 2.594 Å in r²SCAN+rVV10, and r²SCAN+rVV10's c/a of 1.881), with close-packed rows along x, and its lowest 32 atoms are held. The clean slab was relaxed in each semilocal method, also from one random shake, which found nothing lower by over 0.02 eV. No other reconstruction was tried, whatever the real face does.", "method": {"r²SCAN+rVV10": "Plane-wave PAW in the DFT code, with a cutoff of 450 eV (the middle of a smooth one), 3 × 3 k-points centred on Γ, Gaussian smearing of 0.15 eV extrapolated to zero, and a dipole correction. Sites and saddles were run without spin, unless a test of each found a lower magnetic state. Each site and saddle is converged to 0.03 eV/Å on DFT's own forces, and each saddle's DFT curvature along its path is negative or nearly zero, unless a doubt says otherwise. Forces had an SCF tolerance of 1e-6 eV an atom, which is looser than the default. Each energy had the default, and the program's search for lower electronic states.", "PBEsol": "Converged in the same way at its own lattice constant (+0.1%), with a cutoff of 420 eV. Its points began at r²SCAN+rVV10's, and it had no search of its own for other sites or paths.", "RPBE": "Converged in the same way at its own lattice constant (+3.2%), with a cutoff of 420 eV. Its points began at r²SCAN+rVV10's, and it had no search of its own for other sites or paths.", "search": "The learned potential PET-MAD-S v1.6.0, corrected to this case's 14 r²SCAN+rVV10 points, proposed the structures. From 6 unlike places it found 3 sites and traced 2 paths between sites, and 5 exchanges with one surface atom, of which DFT followed the lowest if it came within about 0.6 eV of the hops. Every energy here is DFT's, but which sites a saddle joins, and the stability of each point in other directions, rest on that corrected potential. An exchange that DFT didn't follow can still end far below the adatom's lowest site.", "left_out": "The energies have no zero-point or thermal part, and no spin–orbit coupling. The cell is neutral, and the surface has no defects but those named."}, "known_errors": ["Against 87 measured barriers on flat faces, mostly of metals, r²SCAN+rVV10's median error is 26% (0.08 eV), more often too high than too low, which misses our mark of 20%. Between cases that share an adatom or a substrate and differ by over 0.1 eV, it has the right order in 169 of 186 pairs, with a mean error of 47% of the mean difference. The measurements have errors too, and those of different laboratories sometimes differ severalfold. On the 67 that all three have, the median errors are 25% in r²SCAN+rVV10, 26% in PBEsol and 19% in RPBE.", "Against 26 measured adsorption energies of metal atoms, nearly all on metals, r²SCAN+rVV10's median error is 26% (0.53 eV; always guessing the measured median gives 15%), and it binds too strongly in 21. That misses our mark of 10%.", "A harder search from other starts, begun on another potential, was made for 24 random cases of this sort. It changed none of 31 barriers by over 0.03 eV, and 2 more had a value in only one of the searches. Rearranged structures are only met by chance, and it met one over 0.1 eV below the usual search's lowest in 1 of those cases. In one its lowest site was 1.6 eV (20%) higher.", "In 15 random cases on flat metals, two more layers with a finer k-mesh and more vacuum changed barriers by a mean of 0.01 eV (2% of their mean size) and at most 0.03 eV, and adsorption energies by a mean of 0.04 eV (1% or less of their mean size) and at most 0.14 eV. In 1 case the larger cell gave no barrier. In one more the two cells' lowest sites were unlike structures, 2.8 eV apart.", "In 11 random cases on flat metals, a wider cell changed barriers by a mean of 0.01 eV (3% of their mean size) and at most 0.07 eV, and adsorption energies by a mean of 0.04 eV (1% of their mean size) and at most 0.11 eV. In one more the two cells' lowest sites were unlike structures, 1.1 eV apart."], "meanings": "An adsorption energy is from the clean slab and the free atom, and is negative where the atom binds. A barrier for hopping is the highest saddle on the lowest route that was found from the adatom's lowest site to a copy of it, less that site's energy. A structure counts as rearranged, and not as a site, if an atom of the slab has left its place, or if the adatom lies over 2 Å below where it would touch the slab from above (by covalent radii).", "doubts": ["Some of these results are doubtful; see the notes after them."], "energies_eV": {"barrier for hopping, in the easiest direction": {"r²SCAN+rVV10": 0.003, "PBEsol": 0.002, "RPBE": 0.0}, "adsorption energy": {"r²SCAN+rVV10": -1.205, "PBEsol": -1.127, "RPBE": -0.829}}, "agreement_between_methods": ["The barrier for hopping spans 0.003 eV among these 3 methods.", "The adsorption energy spans 0.376 eV among these 3 methods, or 36% of their mean size.", "They agree on the sign of each energy that more than one of them gives."], "rates_per_second": {"about": "At 25, 100, 250 and 400 °C, for crossing one copy of that saddle from the site that its barrier counts from, by transition-state theory with no tunnelling or recrossing. Every method takes r²SCAN+rVV10's prefactors, which treat the adatom alone, on a held slab, as a quantum harmonic oscillator. The prefactors haven't been checked against measurements, and an error of 0.1 eV in a barrier changes a rate 49-fold at 25 °C and 5.6-fold at 400 °C.", "hopping, in the easiest direction": {"prefactor": "1.3e12, 1.3e12, 1.3e12, 1.3e12 (from vibrations of 1.4, 1.4 and 5.4 THz at the site, and 1.5 and 5.4 THz across the saddle)", "note": "The barrier is under 3 kT from 25 °C in r²SCAN+rVV10, PBEsol and RPBE. The motion is then no longer by separate hops, and the rate is only a scale.", "r²SCAN+rVV10": "1.1e12, 1.2e12, 1.2e12, 1.2e12", "PBEsol": "1.2e12, 1.2e12, 1.2e12, 1.2e12", "RPBE": "1.3e12, 1.3e12, 1.3e12, 1.3e12", "fastest_over_slowest": "1.1, 1.1, 1.1, 1.1"}}, "routes_in_r²SCAN+rVV10": {"barrier for hopping, in the easiest direction": "Routes of this height span the whole plane. On the corrected potential one of them has 2 moves, of 1.5 and 1.5 Å, and advances by (1.3, -2.2) Å."}, "sites_and_saddles_in_r²SCAN+rVV10": {"lowest site": {"place": "an fcc hollow (above no atom of the second layer)", "nearest_neighbours_A": "1 Zn at 2.91, 1 Zn at 2.92, 1 Zn at 2.93", "height_over_the_clean_slab's_outermost_atom_A": 2.33, "most_displaced_atom_of_the_slab": "Zn, by 0.17 Å", "adatom's_Bader_charge_e": 0.85, "adatom's_Hirshfeld_moment_muB": 0.0, "change_in_the_work_function_eV": -1.62, "atoms_around_the_adatom_A": "Na 0.00 0.00 0.00; Zn 1.29 0.74 -2.50; Zn -1.35 0.73 -2.49; Zn -0.03 -1.55 -2.48; Zn -0.03 2.97 -2.31; Zn 2.56 -1.53 -2.31; Zn -2.63 -1.53 -2.31"}, "saddle of the hop": {"energy_over_the_lowest_site_eV": 0.003, "place": "0.3 Å from an hcp hollow (above an atom of the second layer)", "nearest_neighbours_A": "1 Zn at 2.88, 1 Zn at 2.89, 1 Zn at 3.04", "height_over_the_clean_slab's_outermost_atom_A": 2.34, "most_displaced_atom_of_the_slab": "Zn, by 0.18 Å", "adatom's_Bader_charge_e": 0.85, "adatom's_Hirshfeld_moment_muB": 0.0, "change_in_the_work_function_eV": -1.63, "adatom's_rough_share_of_the_motion_along_the_path": 0.96, "atoms_around_the_adatom_A": "Na 0.00 0.00 0.00; Zn 1.32 -0.46 -2.52; Zn -1.33 -0.46 -2.52; Zn -0.01 1.82 -2.44; Zn -0.01 -2.69 -2.33; Zn 2.59 1.80 -2.33; Zn -2.60 1.80 -2.33"}, "other site 1": {"energy_over_the_lowest_site_eV": 0.014, "place": "the site atop an atom", "nearest_neighbours_A": "1 Zn at 2.66", "height_over_the_clean_slab's_outermost_atom_A": 2.3, "most_displaced_atom_of_the_slab": "Zn, by 0.36 Å", "adatom's_Bader_charge_e": 0.85, "adatom's_Hirshfeld_moment_muB": 0.0, "change_in_the_work_function_eV": -1.58, "atoms_around_the_adatom_A": "Na 0.00 0.00 0.00; Zn -0.07 -0.03 -2.66; Zn 2.54 -0.03 -2.30; Zn 1.24 2.22 -2.30; Zn 1.24 -2.28 -2.30; Zn -1.36 2.22 -2.30; Zn -1.36 -2.28 -2.30; Zn -2.66 -0.03 -2.30"}}, "clean_surface": {"work_function_eV": {"r²SCAN+rVV10": 3.97, "PBEsol": 3.94, "RPBE": 3.68}, "top_layer's_d_band_centre_from_the_Fermi_level_eV": {"r²SCAN+rVV10": {"Zn": -7.55}}}, "free_atom": {"moment_muB": {"r²SCAN+rVV10": 1.0, "PBEsol": 1.0, "RPBE": 1.0}}, "notes_on_the_results": {"doubts": ["A barrier this small isn't resolved, and says only that the surface is flat to within about 0.01 eV."]}, "run_times": ["r²SCAN+rVV10 relaxation of a bulk metal in the DFT code (2 atoms): 10 s on 8 vCPUs (AMD EPYC).", "r²SCAN+rVV10 relaxation of a clean slab (64 atoms): 138 s on 16 vCPUs (AMD EPYC).", "search for sites and paths on the learned potential PET-MAD-S v1.6.0 (65 atoms): 219 s on 8 vCPUs (AMD EPYC).", "r²SCAN+rVV10 single points that steer the search in the DFT code, 2 runs (65 atoms): 12 s each on one H100.", "search for sites and paths on the learned potential PET-MAD-S v1.6.0, corrected to the DFT points so far, 3 runs (65 atoms): 110 to 395 s each on 8 vCPUs (AMD EPYC, Intel Xeon).", "r²SCAN+rVV10 points that settle a minimum, and its search for lower states, in the DFT code, 3 runs (65 atoms): 26 to 45 s each on one H100.", "r²SCAN+rVV10 points that settle a saddle, and its search for lower states, in the DFT code, 2 runs (65 atoms): 30 to 50 s each on one H100.", "r²SCAN+rVV10 single point of a clean slab, with the search for lower states, in the DFT code (64 atoms): 156 s on 16 vCPUs (AMD EPYC).", "r²SCAN+rVV10 states of a free atom in the DFT code (1 atoms): 26 s on 8 vCPUs (AMD EPYC).", "r²SCAN+rVV10 single points for the adatom's vibrations in the DFT code, 2 runs (65 atoms): 15 to 17 s each on one H100.", "PBEsol relaxation of a bulk metal in the DFT code (2 atoms): 8 s on 8 vCPUs (AMD EPYC).", "PBEsol relaxation of a clean slab, 2 runs (64 atoms): 14 to 156 s each on 16 vCPUs (AMD EPYC).", "PBEsol single point of a clean slab, with the search for lower states, in the DFT code (64 atoms): 84 s on 16 vCPUs (AMD EPYC).", "PBEsol states of a free atom in the DFT code (1 atoms): 9 s on 8 vCPUs (AMD EPYC).", "PBEsol points that settle a minimum, and its search for lower states, in the DFT code, 3 runs (65 atoms): 23 to 46 s each on one H100.", "PBEsol points that settle a saddle, and its search for lower states, in the DFT code (65 atoms): 30 s on one H100.", "RPBE relaxation of a bulk metal in the DFT code (2 atoms): 8 s on 8 vCPUs (AMD EPYC).", "RPBE relaxation of a clean slab, 2 runs (64 atoms): 20 to 102 s each on 16 vCPUs (AMD EPYC, Intel Xeon).", "RPBE single point of a clean slab, with the search for lower states, in the DFT code (64 atoms): 134 s on 16 vCPUs (Intel Xeon).", "RPBE states of a free atom in the DFT code (1 atoms): 10 s on 8 vCPUs (AMD EPYC).", "RPBE points that settle a minimum, and its search for lower states, in the DFT code, 3 runs (65 atoms): 27 to 47 s each on one H100.", "RPBE points that settle a saddle, and its search for lower states, in the DFT code (65 atoms): 35 s on one H100."]}